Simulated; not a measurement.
{"formula": "Mg5Au6Ga", "space_group": "Immm", "property": "Bader charges", "method": {"name": "r²SCAN, with Bader's analysis of the density", "program": "our DFT code", "known_error": "In our tests on over 100 crystals, our DFT code's and VASP's mean charges of an element differed by 0.01 e in the median, and by about 0.3 e at most, in perchlorates, where our DFT code's match a calculation with all the electrons."}, "notes": ["Sites are numbered by element in the order of the structure's list, and are given only where an element's atoms differ by 0.05 e or more.", "A Bader charge is not an oxidation state: in a salt it's usually smaller, and in an alloy it also counts how the atoms share the space.", "Our own script averages the atoms' charges, and gives any maximum of the density on a bond between two like atoms of a non-metal or metalloid to those atoms.", "Electrons between the atoms, as in an electride, count as an atom's unless the density has a maximum there.", "The values leave out spin–orbit coupling."], "structure": {"cell": {"a": 4.569, "b": 6.642, "c": 13.703}, "sites": [["Mg", "2a", 0, 0, 0], ["Mg", "4i", 0, 0, 0.3279], ["Mg", "4j", 0.5, 0, 0.1647], ["Au", "4h", 0, 0.2413, 0.5], ["Au", "8l", 0, 0.2561, 0.1637], ["Ga", "2d", 0.5, 0, 0.5]], "relaxed_in": "r²SCAN", "starting_structure": "a calculated one from the Alexandria database"}, "values": {"mean_charges_e": {"Mg": 1.63, "Au": -1.45, "Ga": 0.54}, "charges_of_unlike_sites_e": {"Au1": -1.33, "Au2": -1.5}, "mean_basin_volumes_Å3": {"Mg": 5.7, "Au": 27.7, "Ga": 13.7}}, "ground_state": {"method": "r²SCAN", "program": "our DFT code", "energy_above_hull_meV_per_atom": 19, "magnetic_order": "none"}, "run_times": {"this_property": ["Our DFT code, r²SCAN single point with Bader charges (12 atoms, 432 k-points): 11 s on 16 vCPUs (AMD EPYC)."]}}